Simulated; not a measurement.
{"formula": "Cs2ScPuBr6", "space_group": "Fm-3m", "property": "magnetic ground state among collinear orders", "method": {"name": "r²SCAN+rVV10", "program": "dft", "known_error": "On compounds of Ce, Yb and the actinides in our tests, it told rightly whether a magnet has a net moment or is an antiferromagnet in 29 of 41, and gave moments to 30 of 43 that have no magnetic order."}, "notes": ["The moments are spins alone, and a site's is that within a sphere whose radius is about 0.4 of its atom's shortest bond.", "The values with spin–orbit coupling rest on a further run, with no atom moved and the spins started along c. All the others leave it out. A small change in an actinide's spin doesn't show that the coupling matters little.", "The polarisation is averaged over about 0.1 eV.", "A partly filled 5f shell has several states in r²SCAN, and a calculation can end in one that is up to 0.1 eV per atom above the lowest, with another gap and another ranking of the magnetic orders. In our tests, r²SCAN's volumes for metals with moments on plutonium ran from 6% too small to 10% too large.", "The moments on plutonium are the spins alone, without the orbital moment, which opposes the spin and is usually as large or larger. The real moments on plutonium, and their order, may be quite different, and in many such metals they vanish. With five 5f electrons plutonium's real moment is about 1 μB at most, and with six it is zero, so a larger spin here doesn't mean a larger real moment.", "Without a U, r²SCAN+rVV10 can turn an insulating oxide or halide with moments into a metal.", "r²SCAN+rVV10 can give a metal moments that are too large, or that the real one lacks, and can choose the wrong order."], "caution": "Some of these results are doubtful; see the notes after them.", "structure": {"cell": {"a": 11.237}, "sites": [["Cs", "8c", 0.25, 0.25, 0.25], ["Sc", "4a", 0, 0, 0], ["Pu", "4b", 0.5, 0.5, 0.5], ["Br", "24e", 0.2401, 0, 0]], "relaxed_in": "r²SCAN+rVV10", "starting_structure": "a calculated one from the Alexandria database"}, "values": {"magnetic_order": "ferromagnetic", "kind_of_order_is_decided_in_this_method": true, "net_moment_μB_per_formula_unit": 7.0, "magnetisation_T": 0.23, "site_moments_μB": {"Sc": 0.63, "Pu": 5.43}, "spin_polarisation_at_fermi_level_percent": 100, "whole_band_gap_of_the_insulating_spin_eV": 4.99, "with_spin_orbit": {"sizes_of_spin_moments_μB": {"Sc": 0.66, "Pu": 5.25}, "net_spin_moment_μB_per_formula_unit": 6.86}, "without_it_on_the_same_k_points": {"sizes_of_spin_moments_μB": {"Sc": 0.61, "Pu": 5.47}, "net_spin_moment_μB_per_formula_unit": 7.0}, "list_of_orders": [{"order": "spins opposed in 1/3 of the Pu–Sc pairs at 5.61 Å", "energy_meV_per_magnetic_atom": -36}, {"order": "spins opposed in 2/3 of the Pu–Sc pairs at 5.61 Å", "energy_meV_per_magnetic_atom": -3.4}, {"order": "parallel spins", "energy_meV_per_magnetic_atom": 0}, {"order": "spins opposed in half of the Pu–Sc pairs at 5.61 Å", "energy_meV_per_magnetic_atom": 5.7}]}, "ground_state": {"method": "r²SCAN+rVV10", "program": "dft", "energy_above_hull_meV_per_atom": 61}, "notes_on_the_results": {"notes": ["By their coarse meshes of k-points, the list's energies can be several meV off.", "The pairs that Br bridges at over 140° are Pu–Br–Sc at 5.62 Å (180°).", "This is the lowest state found from nine collinear starts. The list's distances and energies, per Sc or Pu atom, are from rougher runs with fewer k-points, on the structure relaxed from parallel spins. With the two compared states relaxed and with the full k-points, the best other state lies 19.6 meV per Sc or Pu atom higher. The list leaves out further states, from +7.1 up.", "The list's differences are far larger than the final runs', so its states probably have other fillings of the orbitals, and those differences aren't couplings of the spins.", "It is a half-metal, with its gap in the minority spin. DFT can miss strong correlation in the 5f bands of plutonium, so the real states at the Fermi level may be quite different.", "Spin–orbit coupling takes the ground state's density of states at the Fermi level from 0.40 to 0.07 per eV per atom."]}}